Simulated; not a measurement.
{"formula": "C32H36N2O4S2", "space_group": "P-1", "property": "Bader charges", "method": {"name": "r²SCAN+rVV10, with Bader's analysis of the density", "program": "our DFT code", "known_error": "In our tests on over 100 crystals, our DFT code's and VASP's mean charges of an element differed by 0.01 e in the median, and by about 0.3 e at most, in perchlorates, where our DFT code's match a calculation with all the electrons."}, "notes": ["Sites are numbered by element in the order of the structure's list, and are given only where an element's atoms differ by 0.05 e or more.", "A Bader charge is not an oxidation state: in a salt it's usually smaller, and in an alloy it also counts how the atoms share the space.", "Our own script averages the atoms' charges, and gives any maximum of the density on a bond between two like atoms of a non-metal or metalloid to those atoms.", "The remaining notes are on the crystal's structure and ground state.", "In a crystal of molecules, the gap in r²SCAN+rVV10 was typically 35 to 45% narrower than by G₀W₀ in our tests."], "structure": {"cell": {"a": 8.405, "b": 9.044, "c": 10.09, "alpha": 105.46, "beta": 104.25, "gamma": 99.95}, "sites": [["C", "2i", 0.0001, 0.2597, 0.2353], ["C", "2i", 0.0208, 0.242, 0.5557], ["C", "2i", 0.0581, 0.1597, 0.6544], ["C", "2i", 0.0669, 0.9033, 0.2944], ["C", "2i", 0.0688, 0.6115, 0.8139], ["C", "2i", 0.1438, 0.7383, 0.4878], ["C", "2i", 0.1473, 0.3265, 0.3705], ["C", "2i", 0.1533, 0.3129, 0.5051], ["C", "2i", 0.1887, 0.6754, 0.9677], ["C", "2i", 0.2311, 0.8845, 0.3392], ["C", "2i", 0.268, 0.8003, 0.4353], ["C", "2i", 0.2631, 0.5486, 0.014], ["C", "2i", 0.351, 0.1805, 0.0443], ["C", "2i", 0.3675, 0.9494, 0.2857], ["C", "2i", 0.4155, 0.4552, 0.4873], ["C", "2i", 0.4466, 0.1234, 0.1597], ["H", "2i", 0.0378, 0.4829, 0.1944], ["H", "2i", 0.0382, 0.9672, 0.2187], ["H", "2i", 0.0444, 0.1917, 0.1507], ["H", "2i", 0.101, 0.8229, 0.7506], ["H", "2i", 0.1339, 0.5568, 0.7401], ["H", "2i", 0.1193, 0.724, 0.0406], ["H", "2i", 0.1718, 0.6687, 0.559], ["H", "2i", 0.1848, 0.1424, 0.6877], ["H", "2i", 0.1615, 0.4469, 0], ["H", "2i", 0.2522, 0.082, 0.9606], ["H", "2i", 0.293, 0.2717, 0.0913], ["H", "2i", 0.2906, 0.7756, 0.9779], ["H", "2i", 0.3413, 0.5928, 0.1272], ["H", "2i", 0.3413, 0.5049, 0.948], ["H", "2i", 0.3947, 0.7835, 0.4668], ["H", "2i", 0.4367, 0.2311, 0.993], ["H", "2i", 0.511, 0.0346, 0.119], ["H", "2i", 0.4586, 0.7786, 0.7522], ["O", "2i", 0.3243, 0.0534, 0.2186], ["O", "2i", 0.5022, 0.9141, 0.2999], ["N", "2i", 0.2955, 0.4068, 0.3628], ["S", "2i", 0.3557, 0.4029, 0.6239]], "relaxed_in": "r²SCAN+rVV10", "starting_structure": "a measured one from the Crystallography Open Database"}, "values": {"mean_charges_e": {"C": 0.18, "H": 0.03, "O": -1.19, "N": -1.26, "S": 0.28}, "charges_of_unlike_sites_e": {"C1": 0.03, "C2": 0.01, "C3": -0.03, "C4": -0.03, "C5": 0.03, "C6": -0.02, "C7": 0.53, "C8": -0.22, "C9": 0.04, "C10": -0.01, "C11": 0.0, "C12": -0.02, "C13": -0.02, "C14": 1.62, "C15": 0.49, "C16": 0.45, "H1": 0.02, "H2": 0.07, "H3": 0.02, "H4": 0.01, "H5": -0.01, "H6": -0.01, "H7": 0.05, "H8": 0.08, "H9": 0.0, "H10": 0.01, "H11": 0.05, "H12": -0.02, "H13": 0.03, "H14": 0.0, "H15": 0.08, "H16": 0.03, "H17": 0.05, "H18": 0.03, "O1": -1.15, "O2": -1.23}, "mean_basin_volumes_Å3": {"C": 9.3, "H": 6.8, "O": 16.1, "N": 15.3, "S": 25.2}}, "ground_state": {"method": "r²SCAN+rVV10", "program": "our DFT code", "energy_above_hull_meV_per_atom": 149, "magnetic_order": "none"}, "notes_on_the_results": {"notes": ["The remaining notes are on the crystal's structure and ground state.", "Its volume ends 8% smaller than in the measured structure from which it began. The calculation leaves out thermal and zero-point expansion."]}, "run_times": {"this_property": ["Our DFT code, r²SCAN+rVV10 single point with Bader charges (76 atoms, 80 k-points): 53 s on 16 vCPUs (Intel Xeon)."]}}